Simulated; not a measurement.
{"formula": "Cu2CoFe3(PO4)6", "space_group": "P1", "property": "relaxed structure and formation energy", "method": {"name": "r²SCAN+U (U = 3 eV on Cu, 2.3 eV on Co and 2.5 eV on Fe)", "program": "dft", "known_error": "On oxides, oxysalts and halides of mono- and divalent Cu in our tests, each left out of the fit of its elements' energies, it missed measured formation enthalpies by 0.02 eV per atom on average. Its competing phases and elements may have used any of our builds. Put on one zero, their energies agreed within 0.13 meV per atom in nine of ten, but about one magnetic run in fifty ended in another state."}, "notes": ["A learned potential took the relaxation's first steps, and DFT finished it. No distortion of lower symmetry was looked for, except any that an order of spins or orbitals brings, so the crystal may be unstable against one.", "The hull is built from a list of measured and predicted phases of these elements, in the same method. Most of those were relaxed by a learned potential and then loosely by DFT, which in a few left the potential's cell as it was.", "The energies of the metals with a U, and of O₂, F₂ and Cl₂, each have a shift that is fitted to measured formation enthalpies.", "The states at the Fermi level are averaged over about 0.1 eV.", "A label such as Cu1 counts that element's sites, in the structure's order.", "The formation energy is relative to Cu's fitted energy, Co's fitted energy, Fe's fitted energy, black P (measured enthalpies usually start from red P or else from white P, which lies higher) and O₂'s fitted energy.", "r²SCAN+U can choose the wrong magnetic order, or give one to a crystal that really has none.", "With a U, an order of the d orbitals can distort a crystal far more than it really does."], "caution": "Some of these results are doubtful; see the notes after them.", "structure": {"cell": {"a": 8.247, "b": 8.336, "c": 8.533, "alpha": 117.76, "beta": 92.53, "gamma": 118.09}, "sites": [["Cu", "1a", 0, 0, 0], ["Cu", "1a", 0.4959, 0.9899, 0.4865], ["Co", "1a", 0.852, 0.2766, 0.1409], ["Fe", "1a", 0.1398, 0.7011, 0.8409], ["Fe", "1a", 0.3583, 0.2878, 0.643], ["Fe", "1a", 0.6393, 0.7048, 0.3489], ["P", "1a", 0.0589, 0.7822, 0.5236], ["P", "1a", 0.2413, 0.4775, 0.0305], ["P", "1a", 0.4534, 0.1992, 0.2419], ["P", "1a", 0.5463, 0.7872, 0.7435], ["P", "1a", 0.7561, 0.5278, 0.9646], ["P", "1a", 0.9437, 0.2046, 0.4596], ["O", "1a", 0.0222, 0.5679, 0.3713], ["O", "1a", 0.0654, 0.8137, 0.7181], ["O", "1a", 0.0786, 0.2962, 0.0475], ["O", "1a", 0.1046, 0.1782, 0.5118], ["O", "1a", 0.1731, 0.5997, 0.9885], ["O", "1a", 0.2532, 0.0288, 0.081], ["O", "1a", 0.2602, 0.9661, 0.5494], ["O", "1a", 0.3116, 0.3675, 0.8809], ["O", "1a", 0.3886, 0.8123, 0.8139], ["O", "1a", 0.3989, 0.6583, 0.2261], ["O", "1a", 0.4488, 0.1657, 0.4065], ["O", "1a", 0.4991, 0.4232, 0.3073], ["O", "1a", 0.5054, 0.5629, 0.6725], ["O", "1a", 0.5555, 0.8269, 0.5826], ["O", "1a", 0.5938, 0.3329, 0.7732], ["O", "1a", 0.6117, 0.171, 0.1716], ["O", "1a", 0.6935, 0.6478, 0.1156], ["O", "1a", 0.7411, 0.0249, 0.4374], ["O", "1a", 0.7453, 0.9585, 0.906], ["O", "1a", 0.8251, 0.4117, 0.0143], ["O", "1a", 0.8948, 0.8103, 0.4853], ["O", "1a", 0.9114, 0.6974, 0.9333], ["O", "1a", 0.9375, 0.1714, 0.2666], ["O", "1a", 0.9775, 0.4201, 0.6103]], "relaxed_in": "r²SCAN+U (U = 3 eV on Cu, 2.3 eV on Co and 2.5 eV on Fe)", "before_relaxation": {"source": "a calculated one from the Materials Project", "space_group": "R3", "cell": {"a": 8.522, "c": 20.714}, "sites": [["Cu", "3a", 0, 0, 0], ["Cu", "3a", 0, 0, 0.4996], ["Co", "3a", 0, 0, 0.1403], ["Fe", "3a", 0, 0, 0.3556], ["Fe", "3a", 0, 0, 0.644], ["Fe", "3a", 0, 0, 0.856], ["P", "9b", 0.0006, 0.7116, 0.248], ["P", "9b", 0.0026, 0.2967, 0.7509], ["O", "9b", 0.0005, 0.1976, 0.8116], ["O", "9b", 0.0011, 0.8054, 0.3102], ["O", "9b", 0.0049, 0.2021, 0.6891], ["O", "9b", 0.005, 0.8117, 0.1864], ["O", "9b", 0.0144, 0.1803, 0.4234], ["O", "9b", 0.0233, 0.8371, 0.9217], ["O", "9b", 0.1708, 0.6886, 0.2418], ["O", "9b", 0.1767, 0.4892, 0.7451]]}}, "values": {"formation_energy_eV_per_atom": -1.921, "energy_above_hull_meV_per_atom": 96, "band_gap_eV": 0.0, "states_at_fermi_level_per_eV_per_atom": 0.21, "unenhanced_sommerfeld_coefficient_mJ_per_K2_per_mol_of_atoms": 0.51, "density_g_per_cm3": 3.56, "volume_Å3_per_atom": 11.97, "magnetic_order": "ferrimagnetic", "kind_of_order_is_decided_in_this_method": false, "net_moment_μB_per_formula_unit": 7.01, "dimensions_of_bonding": 3, "is_polar": true, "nearest_neighbours_Å": {"P–O": 1.5, "Co–O": 1.84, "Fe–O": 1.87, "Cu–O": 1.98}, "neighbours": {"Cu1 and Cu2": "6 O at 1.98 to 2.44 Å", "Co": "6 O at 1.84 to 2.13 Å [CoO₆ octahedron, uneven bonds, angles 74 to 104°]", "Fe1, Fe2 and Fe3": "6 O at 1.87 to 2.18 Å [FeO₆ octahedron, uneven bonds, angles 72 to 104°]", "P1, P2, P3, P4, P5 and P6": "4 O at 1.50 to 1.56 Å", "O1, O16 and O20": "1 P at 1.50 to 1.53 Å and 1 Co at 1.84 to 1.96 Å (P–O–Co 151 to 158°)", "O2, O10 and O15": "1 P at 1.54 to 1.55 Å, 1 Fe at 1.94 to 1.97 Å (P–O–Fe 130 to 132°) and 1 Cu at 2.29 to 2.44 Å", "O3 and O19": "1 P at 1.55 Å, 1 Co at 2.03 to 2.13 Å and 1 Cu at 2.02 to 2.05 Å", "O4, O5, O8, O9, O12, O13, O17, O21 and O24": "1 P at 1.51 to 1.53 Å and 1 Fe at 1.87 to 1.95 Å (P–O–Fe 147 to 156°)", "O6, O7, O11, O14, O18 and O22": "1 P at 1.55 to 1.56 Å, 1 Cu at 1.98 to 2.10 Å and 1 Fe at 2.07 to 2.18 Å", "O23": "1 P at 1.53 Å, 1 Co at 1.95 Å (P–O–Co 131°) and 1 Cu at 2.29 Å"}, "shortest_distances_of_other_pairs_Å": {"Cu–Co": 2.91, "Cu–Fe": 2.93}, "lowest_mixture_of_other_formulas": [{"formula": "CuFe2(P2O7)2", "space_group": "P2_1/c", "share_of_atoms": 0.438, "formation_energy_eV_per_atom": -2.174, "structure_is_from": "the Materials Project"}, {"formula": "Co3Fe4(PO4)6", "space_group": "P-1", "share_of_atoms": 0.343, "formation_energy_eV_per_atom": -2.156, "structure_is_from": "the Materials Project"}, {"formula": "Cu3(PO4)2", "space_group": "P-1", "share_of_atoms": 0.135, "formation_energy_eV_per_atom": -1.772, "structure_is_from": "the Materials Project"}, {"formula": "Cu3Fe4(PO4)6", "space_group": "P-1", "share_of_atoms": 0.043, "formation_energy_eV_per_atom": -2.05, "structure_is_from": "OQMD"}, {"formula": "O2", "share_of_atoms": 0.042}], "energy_above_that_mixture_meV_per_atom": 96}, "notes_on_the_results": {"notes": ["The crystal's relaxation began in space group R3 with 36 atoms in the primitive cell, and didn't keep that symmetry.", "Through its 6 O, Cu1 shares faces with 1 Co and 1 Fe, and corners with 6 P. Through its 6 O, Cu2 shares faces with 2 Fe, and corners with 6 P. Through its 6 O, Co shares a face with 1 Cu, and corners with 6 P. Through its 6 O, each Fe shares a face with 1 Cu, and corners with 6 P. Through its 4 O, each P shares corners with 2 Cu, 1 Co and 3 Fe.", "No other structure of this formula was found to lie lower.", "The magnetic order is undecided, since the lowest states are too close to rank with confidence.", "Occupations of the d shells' natural orbitals, out of 1 for each spin, with U = 2.3 eV on Co and 3 eV on Cu and 2.5 eV on Fe: Cu1, majority 1.00 × 2, 0.99 × 3 and minority 1.00 × 2, 0.99, 0.97, 0.26; Cu2, majority 1.00 × 2, 0.99 × 3 and minority 1.00 × 2, 0.99, 0.97, 0.27; Co, majority 1.00 × 3, 0.99 × 2 and minority 0.97, 0.31, 0.22, 0.18, 0.15; Fe3, majority 1.00, 0.99 × 3, 0.96 and minority 0.23, 0.21, 0.12, 0.10, 0.08. Other sites are left out.", "The electrons with a U may settle in several states, and this is the lowest that a search found in this cell. The orbitals with a U have less symmetry than the starting structure, and the atoms were free to follow.", "Its Fermi level lies about 0.3 eV below a gap of about 1.3 eV, with 2 holes between them for every 36 atoms.", "The crystal comes out as a metal with its U, which suits insulators: a U favours moments, and an order of charges or orbitals that would open a gap can be missed."]}, "run_times": {"relaxation_and_ground_state": ["The learned potential PET-OMat, first guess at the structure, which DFT may not use (36 atoms): 10 s on 4 vCPUs (Intel Xeon).", "r²SCAN+U single point (36 atoms, 3×3×3 k-mesh, spin-polarised): 41 s on 16 vCPUs (AMD EPYC).", "r²SCAN+U search for the lowest filling of the orbitals, 3 runs (36 atoms, spin-polarised, light settings): from 2.2 min (8 k-points) to 18 min (9 k-points) on 4 vCPUs (AMD EPYC), summing to 28 min.", "r²SCAN+U single point, 79 runs: from 21 s (36 atoms, 3×3×3 k-mesh, spin-polarised, light settings) to 7.1 min (72 atoms, 105 k-points, spin-polarised) on 16 vCPUs (AMD EPYC), summing to 92 min.", "r²SCAN+U relaxation, 6 runs (spin-polarised): from 6.1 min (36 atoms, 120 k-points, 13 steps) to 9.4 min (72 atoms, 54 k-points, 12 steps) on 16 vCPUs (AMD EPYC), summing to 43 min.", "r²SCAN+U single point with band energies, 2 runs (36 atoms, 210 k-points, spin-polarised): 3.6 min (bands at 7 k-points) and 6.1 min (bands at 260 k-points) on 16 vCPUs.", "Together these used 41 vCPU-hours."]}}